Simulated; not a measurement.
{"formula": "BaYGe4N7", "space_group": "P6_3mc", "property": "electronic permittivity and Born charges", "method": {"name": "HSE06 perturbation theory, with the ions held, on the structure from r²SCAN", "program": "dft", "known_error": "In our tests of HSE06 on 19 crystals without moments, the electronic permittivity was typically 2% from the measured one, and at worst 35% too low."}, "notes": ["The indices and the reflectance, at normal incidence, hold well below the gap and above the vibrations, and the polarisability is by Clausius and Mossotti's relation. A single permittivity is a mean over directions, and the single index and the reflectance follow from the mean electronic permittivity. The principal indices are listed lowest first, and the birefringence is their spread.", "Tensors have x along a and y in the plane of a and b, and a Born tensor is that of the atom at its site's listed position, with a row for each direction of the field. An element's sites are numbered in the structure's order.", "The structure's stability wasn't tested in HSE06.", "The remaining notes are on the crystal's structure and ground state.", "The gap in r²SCAN is typically 20 to 30% too narrow, by our tests."], "values": {"electronic_permittivity": 5.21, "refractive_index": 2.28, "principal_refractive_indices": [2.282, 2.282, 2.287], "birefringence": 0.006, "reflectance_below_the_gap": 0.153, "electronic_polarisability_Å3_per_formula_unit": 24.5, "electronic_permittivity_tensor": [[5.21, 0, 0], [0, 5.21, 0], [0, 0, 5.23]], "born_charges_e": [{"site": "Ba", "mean": 2.7, "tensor": [[2.71, 0, 0], [0, 2.71, 0], [0, 0, 2.68]]}, {"site": "Y", "mean": 4.15, "tensor": [[4.05, 0, 0], [0, 4.05, 0], [0, 0, 4.35]]}, {"site": "Ge1", "mean": 3.29, "tensor": [[3.09, 0, 0], [0, 3.09, 0], [0, 0, 3.7]]}, {"site": "Ge2", "mean": 3.16, "tensor": [[3.41, -0.22, 0.41], [-0.22, 3.16, -0.24], [0.1, -0.06, 2.92]]}, {"site": "N1", "mean": -2.9, "tensor": [[-2.77, 0, 0], [0, -2.77, 0], [0, 0, -3.16]]}, {"site": "N2", "mean": -2.79, "tensor": [[-2.91, 0.45, -0.25], [0.45, -2.39, 0.14], [0.05, -0.03, -3.08]]}, {"site": "N3", "mean": -2.78, "tensor": [[-2.88, -0.18, -0.33], [-0.18, -3.1, 0.19], [-0.34, 0.2, -2.36]]}]}, "structure": {"cell": {"a": 6.288, "c": 10.272}, "sites": [["Ba", "2b", "1/3", "2/3", 0], ["Y", "2b", "1/3", "2/3", 0.3724], ["Ge", "2a", 0, 0, 0.448], ["Ge", "6c", 0.1734, 0.8266, 0.6828], ["N", "2a", 0, 0, 0.2563], ["N", "6c", 0.1581, 0.8419, 0.5053], ["N", "6c", 0.4933, 0.5067, 0.7398]], "relaxed_in": "r²SCAN", "starting_structure": "a guess, made by putting other elements into another crystal's structure, and relaxing or resizing it with learned potentials"}, "ground_state": {"method": "r²SCAN", "program": "dft", "energy_above_hull_meV_per_atom": 0, "magnetic_order": "none"}, "run_times": {"this_property": ["HSE06 single point (26 atoms, 18 k-points): 18 s on 16 vCPUs (AMD EPYC).", "HSE06 DFPT permittivity and Born charges with their ground state (26 atoms, 18 k-points, further k-points of its own for the field's response): 2.9 min on 32 vCPUs (Intel Xeon).", "Together these used 98 vCPU-minutes."]}}